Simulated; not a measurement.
{"formula": "LaYRu2Ga2", "space_group": "P-3m1", "property": "electric field gradients and quadrupole couplings", "method": {"name": "r²SCAN", "program": "dft", "known_error": "In our tests on 74 crystals, 83 quadrupole couplings of various elements lay typically 10% from the measured ones, and within 25% four times in five, though small ones can be far off."}, "notes": ["The gradients are for atoms at rest. Vzz is the tensor's principal value of largest size. A coupling is the size of eQVzz/h, for the isotope's tabulated quadrupole moment Q (Stone, IAEA, INDC(NDS)-0833, 2021)."], "caution": "Some of these results are doubtful; see the notes after them.", "values": {"sites": {"La": {"Vzz_1e21_V_per_m2": -13.1, "asymmetry": 0.0, "isotope": "139La", "quadrupole_coupling_size_MHz": 65.2, "highest_NQR_line_MHz": 14.0}, "Y": {"Vzz_1e21_V_per_m2": -5.68, "asymmetry": 0.0}, "Ru": {"Vzz_1e21_V_per_m2": 7.76, "asymmetry": 0.0, "isotope": "101Ru", "quadrupole_coupling_size_MHz": 86.3, "highest_NQR_line_MHz": 25.9}, "Ga": {"Vzz_1e21_V_per_m2": 13.9, "asymmetry": 0.0, "Vzz_axis": "along c", "isotope": "69Ga", "quadrupole_coupling_size_MHz": 57.4, "highest_NQR_line_MHz": 28.7}}}, "structure": {"cell": {"a": 4.289, "c": 7.882}, "sites": [["La", "1a", 0, 0, 0], ["Y", "1b", 0, 0, 0.5], ["Ru", "2d", "1/3", "2/3", 0.2645], ["Ga", "2d", "1/3", "2/3", 0.7263]], "relaxed_in": "r²SCAN", "starting_structure": "a calculated one from the Alexandria database"}, "ground_state": {"method": "r²SCAN", "program": "dft", "energy_above_hull_meV_per_atom": 116, "magnetic_order": "none"}, "notes_on_the_results": {"notes": ["By Löwdin's projections, Ga's p orbital along the axis of Vzz holds 0.63 electrons, and the two across it 0.79 each on average. These counts move charge from anions to cations, so they compare only between sites with like neighbours, and to about 0.03 electron. In our tests an imbalance of under 0.2 electron followed the gradient poorly.", "At La, Y and Ru, a coarser mesh of k-points may change the gradient by up to a quarter, or by 0.04 × 10²¹ V/m² where it is small."]}, "run_times": {"this_property": ["r²SCAN single point with electric field gradients (6 atoms, 3,600 k-points): 19 s on 16 vCPUs (Intel Xeon).", "r²SCAN single point with electric field gradients (6 atoms, 1,800 k-points): 40 s on 4 vCPUs (Intel Xeon).", "r²SCAN single point (6 atoms, 972 k-points): 24 s on 4 vCPUs (Intel Xeon).", "Together these used 9.3 vCPU-minutes."]}}